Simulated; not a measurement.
{"formula": "CaLa2S2F4", "space_group": "I4/mmm", "property": "lattice thermal conductivity", "of": {"temperature_K": 600}, "method": {"name": "the phonons' Boltzmann equation with three-phonon, four-phonon and isotope scattering, and wave-like tunnelling between branches, on forces from r²SCAN", "program": "The DFT code, phono3py 4.13 and FourPhonon 1.3, with our own scripts for the force constants", "known_error": "In our test of r²SCAN near 300 K on 7 crystals with such strongly damped phonons, it was typically a factor of 1.4 from the measured value, and mostly too low."}, "notes": ["The crystal is taken as perfectly ordered, and any mixing of its elements on one kind of site, as in a solid solution, would usually lower the conductivity, and greatly if their masses differ widely.", "The conductivity is a mean over directions, for the perfect lattice as it is at 0 K, whether or not that survives to this temperature.", "The force constants were fitted to the forces in 86 randomly displaced supercells, with Born charges found by perturbation theory with r²SCAN.", "The strongest bonds set the cubic forces' share, which says little of a loosely held atom.", "The carriers' medians are weighted by the heat that each mode carries, and that of the free path needn't be the product of the other two. These medians follow whichever modes still carry the heat, so more scattering can raise them.", "Branches are counted from the lowest at each wavevector.", "The phonons' mesh has 1,014 wavevectors, and a listed mode's share of the heat is that of all its equivalent wavevectors together. The modes nearest Γ also stand for the longer waves that the mesh misses, so their shares, and those of the lowest frequencies, depend on the mesh.", "Tunnelling between branches is in the conductivity, and is left out of the shares of the heat and of the medians.", "Wavevectors q are in the reciprocal axes of the conventional cell.", "The remaining notes are on the crystal's structure and ground state.", "The gap in r²SCAN is typically 20 to 30% too narrow, by our tests."], "caution": "Some of these results are doubtful; see the notes after them.", "values": {"conductivity_W_per_m_K": 2.0, "conductivity_by_axis_W_per_m_K": {"a": 2.2, "b": 2.2, "c": 1.4}, "isotopically_pure_conductivity_W_per_m_K": 2.0, "conductivity_in_100_nm_grains_W_per_m_K": 1.7, "conductivity_by_axis_within_one_100_nm_grain_W_per_m_K": {"a": 1.9, "b": 1.9, "c": 1.2}, "frequency_below_which_heat_is_carried_in_100_nm_grains_cm-1": {"50%": 77, "90%": 209}, "percent_of_heat_by_the_lowest_three_branches_in_100_nm_grains": 58, "lattice_thermal_diffusivity_mm2_per_s": 0.83, "isochoric_heat_capacity_MJ_per_m3_K": 2.34, "heat_carriers": {"median_free_path_nm": 7.8, "median_speed_km_per_s": 2.9, "median_lifetime_ps": 2.8, "percent_of_heat_capacity_that_carries_half_the_heat": 1.1}, "frequency_below_which_heat_is_carried_cm-1": {"50%": 67, "90%": 193}, "percent_of_heat_by_frequency_cm-1": {"0 to 25": 6, "25 to 50": 31, "50 to 75": 18, "75 to 100": 17, "100 to 125": 8, "125 to 150": 5, "150 to 175": 3, "175 to 200": 3, "200 to 225": 3, "225 to 250": 2, "over 250": 5}, "percent_of_heat_by_branch": {"1": 19, "2": 21, "3": 24, "4": 8, "5": 9, "6": 3, "7 to 27": 17}, "modes_that_carry_the_most_heat": [{"branch": 3, "at": "q = (1/13, 0, 0)", "equivalent_wavevectors": 4, "frequency_cm-1": 37, "speed_km_per_s": 5.7, "lifetime_ps": 13, "percent_of_heat": 5.5}, {"branch": 1, "at": "q = (1/13, 0, 1/3)", "equivalent_wavevectors": 8, "frequency_cm-1": 26, "speed_km_per_s": 3.0, "lifetime_ps": 21, "percent_of_heat": 3.9}, {"branch": 3, "at": "q = (0, 0, 1/3)", "equivalent_wavevectors": 2, "frequency_cm-1": 30, "speed_km_per_s": 5.3, "lifetime_ps": 22, "percent_of_heat": 3.4}, {"branch": 3, "at": "q = (1/13, 0, 1/3)", "equivalent_wavevectors": 8, "frequency_cm-1": 47, "speed_km_per_s": 5.3, "lifetime_ps": 5.3, "percent_of_heat": 3.2}, {"branch": 2, "at": "q = (1/13, 0, 0)", "equivalent_wavevectors": 4, "frequency_cm-1": 23, "speed_km_per_s": 3.5, "lifetime_ps": 20, "percent_of_heat": 3.1}, {"branch": 3, "at": "q = (1/13, 1/13, 0)", "equivalent_wavevectors": 4, "frequency_cm-1": 53, "speed_km_per_s": 5.6, "lifetime_ps": 8.6, "percent_of_heat": 3.0}, {"branch": 3, "at": "q = (1/13, 1/13, 1/3)", "equivalent_wavevectors": 8, "frequency_cm-1": 60, "speed_km_per_s": 5.2, "lifetime_ps": 3.7, "percent_of_heat": 1.9}, {"branch": 2, "at": "q = (1/13, 0, 1/3)", "equivalent_wavevectors": 8, "frequency_cm-1": 28, "speed_km_per_s": 3.2, "lifetime_ps": 8.5, "percent_of_heat": 1.9}], "heat_capacity_weighted_anharmonic_linewidth_percent_of_frequency": 7.0, "cubic_forces_at_classical_thermal_displacements_percent_of_harmonic": 22, "four_phonon_percent_of_heat_carrying_phonons_scattering": 12, "tunnelling_percent_of_conductivity": 20}, "structure": {"cell": {"a": 3.995, "c": 19.458}, "sites": [["Ca", "2a", 0, 0, 0], ["La", "4e", 0, 0, 0.3482], ["S", "4e", 0, 0, 0.1956], ["F", "8g", 0, 0.5, 0.0675]], "relaxed_in": "r²SCAN", "starting_structure": "a calculated one, made by putting other elements into a structure from the Materials Project or the Crystallography Open Database and relaxing it with the learned potential PET-OMat"}, "ground_state": {"method": "r²SCAN", "program": "dft", "energy_above_hull_meV_per_atom": 5, "magnetic_order": "none"}, "notes_on_the_results": {"notes": ["The conductivity would be 13% higher without four-phonon scattering, and unchanged in the relaxation-time approximation.", "Our own correction for the longest sound waves, which phono3py's mesh samples poorly, gives 10% of the conductivity.", "The grains' walls are taken to scatter every phonon. The conductivity in grains includes 0.40 W/(m K) of tunnelling, which was calculated again with the walls' scattering added to the modes' widths. The values by axis within one grain include tunnelling.", "Tunnelling isn't calculated again for the mean values without four-phonon scattering and with one isotope of each element, but is held at 0.40 W/(m K).", "By the fitted force constants, the lowest optical mode at Γ is 72 cm⁻¹, moving the atoms mostly perpendicular to c, with 83% of its kinetic energy on La and 11% on F; and the lowest mode of the waves that double the cell, at the zone-boundary point q = (0, 0, 1), is 43 cm⁻¹, moving the atoms mostly perpendicular to c, with 75% of its kinetic energy on La and 16% on S. A mode can be low because its atoms are heavy, so these shares needn't show which atom is held most loosely.", "At 600 K its phonons are strongly damped. Heat then also shifts their frequencies, which is left out, and can change the value by a third or more.", "A separate calculation of its harmonic spectrum, by frozen waves, found no imaginary mode at its own wavevectors."]}, "run_times": {"this_property": ["Drawing of randomly displaced supercells: 1 s on 4 vCPUs (AMD EPYC).", "r²SCAN single point, 66 runs: from 10 s (27 atoms, 6 k-points) to 28 s (36 atoms, 12 k-points) on 4 vCPUs (AMD EPYC), summing to 22 min.", "r²SCAN single point, 24 runs (45 atoms): from 8 s (10 k-points) to 11 s (2×2×2 k-mesh) on 16 vCPUs (AMD EPYC), summing to 3.6 min.", "r²SCAN DFPT permittivity and Born charges with their ground state (9 atoms, 100 k-points, further k-points of its own for the field's response): 6 s on 16 vCPUs (AMD EPYC).", "phono3py and FourPhonon, phonon Boltzmann transport with three-phonon scattering and randomly sampled four-phonon processes, after a fit of force constants to given forces (9 atoms, 1,014 three-phonon q-points): 4.2 min on 16 vCPUs (AMD EPYC).", "Together these used 3.6 vCPU-hours."]}}